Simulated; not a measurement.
{"formula": "Sb5O7I", "space_group": "P2_1/c", "property": "electric field gradients and quadrupole couplings", "method": {"name": "r²SCAN+rVV10", "program": "dft", "known_error": "In our tests on 74 crystals, 83 quadrupole couplings of various elements lay typically 10% from the measured ones, and within 25% four times in five, though small ones can be far off."}, "notes": ["The gradients are for atoms at rest. Vzz is the tensor's principal value of largest size. A coupling is the size of eQVzz/h, for the isotope's tabulated quadrupole moment Q (Stone, IAEA, INDC(NDS)-0833, 2021). A site's number counts its element's sites in the structure's order.", "Spin–orbit coupling is left out, which can move the gradients at and beside Sb and I. In our tests it moved some heavy elements' by next to nothing, and Bi's in Bi₂Se₃ by over half.", "The remaining notes are on the crystal's structure and ground state.", "The gap in r²SCAN+rVV10 is typically 20 to 30% too narrow, by our tests.", "With spin–orbit coupling a gap in r²SCAN+rVV10 is usually too narrow, so it needn't be nearer the real one than the gap without."], "caution": "Some of these results are doubtful; see the notes after them.", "structure": {"cell": {"a": 6.77, "b": 12.652, "c": 13.475, "beta": 121.19}, "sites": [["Sb", "4e", 0.0424, 0.2363, 0.0963], ["Sb", "4e", 0.3268, 0.241, 0.4332], ["Sb", "4e", 0.3263, 0.5506, 0.0814], ["Sb", "4e", 0.3308, 0.548, 0.5721], ["Sb", "4e", 0.3441, 0.7438, 0.2581], ["O", "4e", 0.0189, 0.6116, 0.5025], ["O", "4e", 0.102, 0.6709, 0.0418], ["O", "4e", 0.3383, 0.2479, 0.5869], ["O", "4e", 0.3964, 0.6681, 0.4948], ["O", "4e", 0.4578, 0.633, 0.7147], ["O", "4e", 0.4754, 0.6164, 0.004], ["O", "4e", 0.4804, 0.1383, 0.2766], ["I", "4e", 0.0318, 0.0051, 0.7446]], "relaxed_in": "r²SCAN+rVV10", "starting_structure": "a measured one from the Crystallography Open Database"}, "values": {"sites": {"Sb1": {"Vzz_1e21_V_per_m2": -41.2, "asymmetry": 0.52, "isotope": "121Sb", "quadrupole_coupling_size_MHz": 541, "highest_NQR_line_MHz": 155}, "Sb2": {"Vzz_1e21_V_per_m2": -40.2, "asymmetry": 0.4, "isotope": "121Sb", "quadrupole_coupling_size_MHz": 528, "highest_NQR_line_MHz": 154}, "Sb3": {"Vzz_1e21_V_per_m2": -40.3, "asymmetry": 0.21, "isotope": "121Sb", "quadrupole_coupling_size_MHz": 529, "highest_NQR_line_MHz": 157}, "Sb4": {"Vzz_1e21_V_per_m2": -40.7, "asymmetry": 0.2, "isotope": "121Sb", "quadrupole_coupling_size_MHz": 534, "highest_NQR_line_MHz": 159}, "Sb5": {"Vzz_1e21_V_per_m2": -39.1, "asymmetry": 0.62, "isotope": "121Sb", "quadrupole_coupling_size_MHz": 514, "highest_NQR_line_MHz": 145}, "O1": {"Vzz_1e21_V_per_m2": 8.56, "asymmetry": 0.75, "isotope": "17O", "quadrupole_coupling_size_MHz": 5.3, "highest_NQR_line_MHz": 1.46}, "O2": {"Vzz_1e21_V_per_m2": -7.96, "asymmetry": 0.97, "isotope": "17O", "quadrupole_coupling_size_MHz": 4.93, "highest_NQR_line_MHz": 1.31}, "O3": {"Vzz_1e21_V_per_m2": -10.3, "asymmetry": 0.13, "isotope": "17O", "quadrupole_coupling_size_MHz": 6.4, "highest_NQR_line_MHz": 1.91}, "O4": {"Vzz_1e21_V_per_m2": 8.05, "asymmetry": 0.88, "isotope": "17O", "quadrupole_coupling_size_MHz": 4.98, "highest_NQR_line_MHz": 1.34}, "O5": {"Vzz_1e21_V_per_m2": 9.78, "asymmetry": 0.32, "isotope": "17O", "quadrupole_coupling_size_MHz": 6.05, "highest_NQR_line_MHz": 1.78}, "O6": {"Vzz_1e21_V_per_m2": 8.94, "asymmetry": 0.64, "isotope": "17O", "quadrupole_coupling_size_MHz": 5.53, "highest_NQR_line_MHz": 1.55}, "O7": {"Vzz_1e21_V_per_m2": 8.22, "asymmetry": 0.82, "isotope": "17O", "quadrupole_coupling_size_MHz": 5.09, "highest_NQR_line_MHz": 1.39}, "I": {"Vzz_1e21_V_per_m2": 5.38, "asymmetry": 0.45, "Vzz_axis": "at 83° to its shortest bond (to O)", "isotope": "127I", "quadrupole_coupling_size_MHz": 89.5, "highest_NQR_line_MHz": 25.9}}}, "ground_state": {"method": "r²SCAN+rVV10", "program": "dft", "energy_above_hull_meV_per_atom": 4, "magnetic_order": "none"}, "notes_on_the_results": {"notes": ["By Löwdin's projections, I's p orbital along the axis of Vzz holds 1.82 electrons, and the two across it 1.85 each on average. These counts move charge from anions to cations, so they compare only between sites with like neighbours, and to about 0.03 electron. In our tests an imbalance of under 0.2 electron followed the gradient poorly.", "Where the asymmetry is near 1, Vzz's sign and axis say little.", "The remaining notes are on the crystal's structure and ground state.", "The ground state's band edges weren't searched for again with spin–orbit coupling, so its gap with that may be too wide."]}, "run_times": {"this_property": ["r²SCAN+rVV10 single point with electric field gradients (52 atoms, 54 k-points): 58 s on 16 vCPUs (AMD EPYC).", "r²SCAN+rVV10 single point (52 atoms, 54 k-points): 1.8 min on 16 vCPUs (AMD EPYC).", "Together these used 44 vCPU-minutes."]}}